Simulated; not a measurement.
{"material": "amorphous Si₅₈N₄₂ at 2.467 g/cm³", "nominal_atomic_percent": {"N": 42.0, "Si": 58.0}, "how_its_cells_were_made": "Learned potentials (NEPs) cooled 6 melts of about 100 atoms (starting temperature 3300 to 3700 K) at 6 to 26 K/ps, at the stated density. Of several coolings of each, the amorphous one of lowest energy was annealed by the learned potential PET-MAD. The amorphous ones were 6 from NEP89. VASP, in r²SCAN+rVV10 without spin, then relaxed each glass's atoms at 0 K. Springs hindered gas molecules from forming while it was hot. The density is an input. So fast a quench leaves far more dangling bonds than a real film has, and the composition may really crystallise or unmix.", "cells": 6, "density": {"method": "It's an input.", "g_per_cm3": 2.47}, "pressure": {"method": "The static pressure at that density, in r²SCAN+rVV10 by our DFT code.", "known_error": "It was within 1.5 GPa of VASP's in 19 films. It depends on the quench, and isn't a prediction of a deposited film's stress.", "gpa": -4.6}, "thermal_conductivity": {"method": "Calculated by the harmonic theory of Allen and Feldman, in r²SCAN+rVV10 without spin, by our plane-wave PAW DFT code. That relaxed each cell's atoms again at its volume, to 0.003 eV/Å, and found its force constants by perturbation theory, at 500 eV and the k-point (¼, ¼, ¼). They were interpolated to 4×4×4 wavevectors, with the long-ranged forces of the Born charges. Those forces are left out in cells 3 and 4, and the levels there are smeared by 0.05 eV. A mode's diffusivity sums its couplings to the others by the heat flux, and we gave that sum's delta function a Gaussian's standard deviation of 1.4 to 1.5 meV, which is four spacings of the lower half of the modes. The modes have Bose–Einstein statistics, and the structure is frozen at every temperature. Anharmonicity, the long free paths of sound waves, any electrons' heat and a film's interfaces are left out.", "known_error": "It failed its check, and can read far too low. For 17 films of silicon nitride, silicon and carbon at room temperature, it gave a median 0.7 of the measured value, and 0.4 to 1.0 for eight in ten. It told them apart no better than one constant does. Hydrogenated silicon came out at a third of the measured value, and a bulk diamond-like carbon at under a tenth. Three carbon films read 0.8 to 1.5 at room temperature, and 0.4 to 0.9 at 100 K.", "numerical_tests": "In tests on ten networks' cells, more k-points moved the value at 300 K by 1% or less, and the Born charges' forces by up to 3%. Twice the atoms raised silicon's by 11%. VASP's force constants, with our own sum, agreed within about 1% in one cell.", "cautions": ["Some of these results are doubtful; see the notes after them."], "at_300_k_w_per_m_k": 0.936, "its_standard_error_over_the_cells": 0.01, "by_cell_at_300_k_w_per_m_k": {"1": 0.934, "2": 0.971, "3": 0.965, "4": 0.887, "5": 0.926, "6": 0.932}, "thermal_diffusivity_at_300_k_mm2_per_s": 0.53, "by_temperature_w_per_m_k": {"100 K": 0.418, "150 K": 0.626, "200 K": 0.768, "250 K": 0.867, "300 K": 0.936, "400 K": 1.02, "500 K": 1.07, "600 K": 1.1}, "notes_on_the_results": {"cautions": ["In every cell, halving or doubling the Gaussian changes the value at 100 K by 13 to 18%.", "Cell 4: Its response to a field was very uneven, or off by over 10% by the program's estimate, so it was run again without the field."]}}, "minimum_thermal_conductivity": {"method": "Cahill and Pohl's formula, for comparison, with the speeds of sound from Voigt's averages of VASP's r²SCAN+rVV10 elastic constants. For those a learned potential proposed how the ions follow a strain.", "known_error": "For 17 films, the value at 300 K was a median 0.75 of the measured one, and 0.55 to 1.5 for eight in ten. It told them apart no better than one constant does.", "longitudinal_and_transverse_speeds_km_per_s": [8.72, 5.29], "at_300_k_w_per_m_k": 1.3, "at_high_temperature_w_per_m_k": 1.8}, "thermodynamics": {"method": "Our harmonic sums over the same r²SCAN+rVV10 modes of our DFT code, at constant volume.", "known_error": "They weren't checked against measurements. They leave out anharmonicity, expansion, the glass transition and the configurational entropy.", "heat_capacity_j_per_g_k": {"100 K": 0.208, "150 K": 0.37, "200 K": 0.51, "250 K": 0.624, "300 K": 0.716, "400 K": 0.845, "500 K": 0.926, "600 K": 0.977}, "vibrational_entropy_at_300_k_j_per_k_and_mole_of_atoms": 13.1, "zero_point_energy_mev_per_atom": 93.1}, "vibrations": {"method": "Our sums over the same harmonic r²SCAN+rVV10 modes and Allen–Feldman diffusivities of our DFT code, with the cells pooled. A participation ratio is 1 where all atoms share a mode's energy equally.", "known_error": "They weren't checked against measurements. In four cells of various glasses, VASP's wavenumbers agreed within about 5 cm⁻¹ (root mean square). So small a cell describes the lowest band poorly, and overstates a localised mode's participation ratio.", "columns": ["per cent of the modes", "their mean diffusivity in mm²/s", "per cent of the conductivity at 300 K", "their mean participation ratio at Γ", "per cent of the infrared intensity at Γ, by the Born charges of cells 1, 2, 5 and 6"], "by_wavenumber_per_cm": {"0 to 100": [1.7, 2.252, 11.4, 0.14, 0.1], "100 to 200": [11.3, 0.788, 25.2, 0.35, 0.6], "200 to 300": [14.2, 0.659, 24.6, 0.49, 0.9], "300 to 400": [16.3, 0.528, 20.3, 0.48, 2.7], "400 to 500": [14.0, 0.342, 9.9, 0.41, 5.2], "500 to 600": [9.0, 0.241, 3.7, 0.32, 5.1], "600 to 700": [7.2, 0.199, 2.0, 0.25, 6.2], "700 to 800": [6.5, 0.086, 0.6, 0.12, 25.2], "800 to 900": [10.1, 0.156, 1.4, 0.19, 32.8], "900 to 1000": [6.9, 0.172, 0.8, 0.16, 15.5], "1000 to 1100": [2.4, 0.127, 0.2, 0.1, 4.6], "1100 to 1200": [0.4, 0.007, 0.0, 0.02, 1.0]}}, "dielectric_response": {"method": "Perturbation theory in r²SCAN+rVV10 by our DFT code, on a shifted 2×2×2 mesh, with the ions' part from the harmonic modes at Γ. One soft mode can dominate that part in a cell, so these are medians over cells 1, 2, 5 and 6.", "known_error": "These weren't checked against measurements, and defect levels in a quenched cell's gap can inflate them. In 16 cells the electronic constant was a median 7% above that of a method in VASP, and the static one 11%.", "electronic_dielectric_constant": 7.79, "static_dielectric_constant": 11.5, "mean_born_charges_e": {"N": -2.92, "Si": 2.11}}, "notes_on_the_results": {"remarks": ["The cells that count have small voids, as 2% of their volume lies over 2.5 Å from any atom."]}, "run_times": ["r²SCAN+rVV10 relaxation, perturbation theory with a field and Allen–Feldman sums in our DFT code, 5 runs (100 atoms): 681 to 754 s each on 16 vCPUs (AMD EPYC).", "r²SCAN+rVV10 relaxation, perturbation theory and Allen–Feldman sums in our DFT code, 2 runs (100 atoms): 611 to 615 s each on 16 vCPUs (AMD EPYC)."]}